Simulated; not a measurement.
{"formula": "ScPd2In", "space_group": "Fm-3m", "property": "shifts of the vibrations at Γ with pressure", "method": {"name": "harmonic modes at Γ, from force constants by perturbation theory in r²SCAN, in cells with 2% less and more volume, with the shape and atoms relaxed", "program": "The DFT code, with our own scripts for the modes and their slopes", "known_error": "In our only test on a metal, Sb, the slope was nearly twice the measured one, while in 14 insulators without moments, half of 62 measured slopes, all under 10 cm⁻¹ per GPa, were met within 0.4."}, "notes": ["A Grüneisen parameter is −d ln ν/d ln V, and a slope is that times the frequency over the bulk modulus, both at zero pressure and 0 K.", "In our tests, two codes' Grüneisen parameters differed by up to 0.15 for lines above 170 cm⁻¹, and mostly by up to 0.4 for those from 90 to 150, and none under 90 was compared. For a line near 90 cm⁻¹ that pressure softens fast, they were −5.9 and −4.4.", "In our tests on 20 non-magnetic metals in r²SCAN, 1.5 times the k-points along each axis changed the highest line's Grüneisen parameter by 3% or less in 18, and by 10 and 14% in the other two.", "The k-points can move a metal's low modes far: in our tests a denser mesh raised one by half in one metal, and made a large imaginary one real in another."], "caution": "Some of these results are doubtful; see the notes after them.", "structure": {"cell": {"a": 6.531}, "sites": [["Sc", "4a", 0, 0, 0], ["Pd", "8c", 0.25, 0.25, 0.25], ["In", "4b", 0.5, 0.5, 0.5]], "relaxed_in": "r²SCAN", "starting_structure": "a calculated one from the Materials Project"}, "values": {"highest_mode_slope_cm-1_per_GPa": 3.2, "highest_mode_gruneisen_parameter": 2.02, "least_gruneisen_parameter_of_modes_from_50_cm-1": 2.02, "modes": [{"frequency_cm-1": 93, "symmetry": "T2g", "allowed_in": "Raman", "gruneisen_parameter": 4.0, "slope_cm-1_per_GPa": 2.8, "kinetic_energy_and_motion": "Pd 100%"}, {"frequency_cm-1": 150, "symmetry": "T1u", "allowed_in": "infrared", "gruneisen_parameter": 2.5, "slope_cm-1_per_GPa": 2.8, "kinetic_energy_and_motion": "In 64%, Pd 36%"}, {"frequency_cm-1": 211, "symmetry": "T1u", "allowed_in": "infrared", "gruneisen_parameter": 2.02, "slope_cm-1_per_GPa": 3.2, "kinetic_energy_and_motion": "Sc 88%"}], "bulk_modulus_GPa": 132}, "ground_state": {"method": "r²SCAN", "program": "dft", "energy_above_hull_meV_per_atom": 0, "magnetic_order": "none"}, "notes_on_the_results": {"notes": ["If it's really a metal, free electrons largely hide the infrared lines.", "A separate calculation of its harmonic spectrum, by frozen waves, found no imaginary mode at its own wavevectors."]}, "run_times": {"this_property": ["r²SCAN relaxation in a fixed cell, 3 runs (4 atoms, 15×15×15 k-mesh, 1 step): 11 to 12 s each on 4 vCPUs (AMD EPYC), summing to 34 s.", "r²SCAN DFPT Γ-point phonons with their ground state, 3 runs (4 atoms, 14×14×14 k-mesh): 2.0 to 2.1 min each on 16 vCPUs (AMD EPYC), summing to 6.2 min.", "Together these used 1.7 vCPU-hours."]}}